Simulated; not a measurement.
{"formula": "C20H18F4N2NiO6", "space_group": "P-1", "property": "magnetic ground state among collinear orders", "method": {"name": "r²SCAN+rVV10", "program": "dft", "known_error": "On insulators without a U in our tests, it told rightly whether a magnet has a net moment or is an antiferromagnet in 124 of 135, missed measured ordered moments by 0.4 μB on average, and gave an order to 9 of 22 that really have none. Its competing phases and elements may have used one too. Put on one zero, their energies agreed within 0.13 meV per atom in nine of ten, but about one magnetic run in fifty ended in another state."}, "notes": ["The moments are spins alone, and a site's is that within a sphere whose radius is about 0.4 of its atom's shortest bond.", "A label such as O1 counts that element's sites, in the structure's order.", "Without a U, the gap in r²SCAN+rVV10 of a compound with moments on an open d shell can be several times too narrow."], "caution": "Some of these results are doubtful; see the notes after them.", "values": {"magnetic_order": "ferromagnetic", "kind_of_order_is_decided_in_this_method": false, "net_moment_μB_per_formula_unit": 2.0, "magnetisation_T": 0.047, "site_moments_μB": {"N": 0.04, "Ni": 1.66, "O1": 0.03}, "list_of_orders": [{"order": "spins opposed in all of the Ni–Ni pairs at 7.04 Å, all at 8.87 Å and all at 9.31 Å", "energy_meV_per_magnetic_atom": -0.2}, {"order": "spins opposed in all of the Ni–Ni pairs at 7.04 Å, none at 8.87 Å and none at 9.31 Å", "energy_meV_per_magnetic_atom": -0.2}, {"order": "spins opposed in none of the Ni–Ni pairs at 7.04 Å, all at 8.87 Å and none at 9.31 Å", "energy_meV_per_magnetic_atom": -0.1}, {"order": "spins opposed in none of the Ni–Ni pairs at 7.04 Å, none at 8.87 Å and all at 9.31 Å", "energy_meV_per_magnetic_atom": -0.1}, {"order": "parallel spins", "energy_meV_per_magnetic_atom": 0}]}, "structure": {"cell": {"a": 7.04, "b": 9.173, "c": 9.312, "alpha": 103.7, "beta": 100.35, "gamma": 115.22}, "sites": [["N", "2i", 0.1207, 0.1978, 0.9066], ["H", "2i", 0.0848, 0.3703, 0.0708], ["H", "2i", 0.1701, 0.0467, 0.7318], ["H", "2i", 0.2577, 0.6127, 0.9802], ["H", "2i", 0.3422, 0.167, 0.2233], ["H", "2i", 0.3481, 0.8718, 0.0381], ["H", "2i", 0.3403, 0.9183, 0.2337], ["H", "2i", 0.3356, 0.273, 0.6198], ["H", "2i", 0.3883, 0.565, 0.7477], ["H", "2i", 0.4146, 0.9584, 0.8088], ["Ni", "1a", 0, 0, 0], ["C", "2i", 0.056, 0.3892, 0.4054], ["C", "2i", 0.0911, 0.6699, 0.5141], ["C", "2i", 0.1201, 0.2723, 0.3062], ["C", "2i", 0.1449, 0.5613, 0.4209], ["C", "2i", 0.1443, 0.3539, 0.9723], ["C", "2i", 0.1909, 0.1734, 0.7827], ["C", "2i", 0.2395, 0.4889, 0.9197], ["C", "2i", 0.2852, 0.3006, 0.7215], ["C", "2i", 0.3121, 0.4625, 0.7919], ["C", "2i", 0.4048, 0.9737, 0.1496], ["O", "2i", 0.0271, 0.8344, 0.8222], ["O", "2i", 0.3083, 0.2919, 0.3586], ["O", "2i", 0.3274, 0.0887, 0.122], ["F", "2i", 0.1771, 0.8338, 0.5202], ["F", "2i", 0.2789, 0.6238, 0.3396]], "relaxed_in": "r²SCAN+rVV10", "starting_structure": "a measured one from the Crystallography Open Database"}, "ground_state": {"method": "r²SCAN+rVV10", "program": "dft", "energy_above_hull_meV_per_atom": 294}, "notes_on_the_results": {"notes": ["By their coarse meshes of k-points, the list's energies can be several meV off.", "The crystal's relaxation moved far from the starting structure.", "Its volume ends 7% smaller and its cell's a ends 11% shorter than in the measured structure from which it began. The calculation leaves out thermal and zero-point expansion.", "The magnetic order is undecided, since the lowest states are too close to rank with confidence. One of them has opposed spins and no net moment, and the values are for another. The spins lie 7.0 Å or more apart and hardly couple, so they would be paramagnetic at all but the lowest temperatures.", "No state is clearly lower than this one, of those found from 13 collinear starts. The list's distances and energies, per Ni, are from rougher runs with fewer k-points, on the structure relaxed from parallel spins. With the full k-points, and relaxed only where that promised a gain, the best other state lies 0.1 meV per Ni lower. That is so slight that parallel spins are shown by convention. The list leaves out further states, from −0.1 up.", "Removing the spin costs 1.9 eV with no atom moved, so that wasn't relaxed."]}}